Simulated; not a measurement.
{"formula": "Cs2PtH4", "space_group": "P4_2/mnm", "property": "effective masses", "method": {"name": "r²SCAN without spin–orbit coupling or phonons, as the bare bands' conductivity masses, averaged over each edge's carriers at 300 K", "program": "The DFT code and BoltzTraP2 26.3.1", "known_error": "We have no test on bands as narrow as its holes', whose masses depend strongly on the functional, and whose real carriers often hop as small polarons, while in our tests the electrons' masses of 12 semiconductors were 8% off HSE06's."}, "notes": ["A carrier's mass is the harmonic mean over directions.", "The distance to the next band is the least at one k-point, among the states within 0.1 eV of the edge.", "A density-of-states mass gives the effective density of states at 300 K, and can lie under the conductivity mass where a band isn't parabolic.", "Spin–orbit coupling on its heavy atoms can change the masses markedly.", "Coordinates of k are in the reciprocal axes of the conventional cell.", "The remaining notes are on the crystal's structure and ground state.", "The gap in r²SCAN is typically 20 to 30% too narrow, by our tests.", "With spin–orbit coupling a gap in r²SCAN is usually too narrow, so it needn't be nearer the real one than the gap without."], "structure": {"cell": {"a": 6.195, "c": 8.779}, "sites": [["Cs", "4d", 0, 0.5, 0.25], ["Pt", "2a", 0, 0, 0], ["H", "4e", 0, 0, 0.1878], ["H", "4f", 0.1883, 0.1883, 0]], "relaxed_in": "r²SCAN", "starting_structure": "a calculated one from the Materials Project"}, "values": {"electron_mass_mₑ": 1.6, "electron_masses_by_direction_mₑ": {"in the ab plane": 1.5, "along c": 1.9}, "electron_density_of_states_mass_mₑ": 4.2, "effective_density_of_conduction_states_at_300_K_per_cm3": 2.2e+20, "conduction_bottom_at": "near k = (0.31, 0.31, 0.05)", "distance_to_the_next_conduction_band_eV": 0.0, "hole_mass_mₑ": 17, "hole_masses_by_direction_mₑ": {"in the ab plane": 24, "along c": 11}, "hole_density_of_states_mass_mₑ": 14, "effective_density_of_valence_states_at_300_K_per_cm3": 1.3e+21, "valence_top_at": "Γ", "distance_to_the_next_valence_band_eV": 0.0}, "ground_state": {"method": "r²SCAN", "program": "dft", "energy_above_hull_meV_per_atom": 0, "magnetic_order": "none"}, "run_times": {"this_property": ["r²SCAN single point with band energies, 2 runs (14 atoms, 36 k-points): 7 s (bands at 1 k-point) and 10 s (bands at 24 k-points) on 4 vCPUs (AMD EPYC).", "r²SCAN single point with band energies, 5 runs (14 atoms, 36 k-points): from 7 s (bands at 160 k-points) to 15 s (bands at 320 k-points) on 16 vCPUs (AMD EPYC), summing to 58 s.", "BoltzTraP2, band interpolation and Boltzmann transport (14 atoms, 12 bands, 537 irreducible k-points): 8 s on 4 vCPUs (AMD EPYC).", "Together these used 17 vCPU-minutes."]}}